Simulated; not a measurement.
{"series": "dissociative adsorption, as the site changes (reaction: SiHCl₃(g) → SiCl₃* + H*; crystal: Ge; face: (001)-2×1; cover of the other sites: none; site's atoms: Ge and Sn)", "what_changes": "the site", "about": "These values are gathered from the members' own records, and the series may have further members that aren't given here. A pair of members is compared in the methods that have both. The methods disagree on it if two put it in opposite orders, each by more than any stated margin, and it's otherwise too close to tell if one is within that margin. Signs are counted likewise. A percentage is null where the mean size is within the margin. Agreement between methods doesn't show that they're right.", "quantities": [{"quantity": "the barrier from the lowest earlier minimum on the surface to the saddle, in eV"}, {"quantity": "the largest rise on the whole way from the reactants to the products, any desorption included, in eV"}, {"quantity": "the saddle's energy from the gas, in eV"}, {"quantity": "the adsorption energy, in eV", "methods_and_checks": ["Plane-wave PAW DFT on slabs in the DFT code, with no zero-point terms. A learned potential proposed the structures, r²SCAN+rVV10 converged them, and any other method is a single point on those. This sort of step missed our check against measurements. Against 3 measured activation energies of hydrides' and HCl's sticking on Si(001) and Ge(001), with zero-point terms added and the lowest of our mechanisms for each, r²SCAN+rVV10 was off by 0.33 eV on average (98% of their mean size), and too low in each. On the same structures the error was 0.26 eV (77%) in HSE06-D3(BJ), 0.21 eV (62%) in rev-vdW-DF2, 0.19 eV (57%) in RPBE. An apparent activation energy of sticking is only a rough measure of the saddle's energy from the gas. RPBE has no dispersion term, so can put a state that dispersion binds, as it does a large adsorbed molecule, far too high. The methods' agreement is therefore also counted without it."], "members": [{"member": "at neighbouring atoms of two dimers in one row (bare Ge and bare Sn)", "r²SCAN+rVV10": -0.41, "HSE06-D3(BJ)": -0.6, "rev-vdW-DF2": -0.37, "RPBE": 0.28}, {"member": "at the two atoms of one dimer (bare Ge and bare Sn)", "r²SCAN+rVV10": -0.44, "HSE06-D3(BJ)": -0.62, "rev-vdW-DF2": -0.39, "RPBE": 0.27}], "agreement": {"margin": 0.03, "all methods but RPBE": {"on_each_member's_sign": {"agree": 2, "disagree": 0}, "on_each_pair's_order": {"agree": 0, "disagree": 0, "too_close_to_tell": 1}}, "all methods": {"on_each_member's_sign": {"agree": 0, "disagree": 2}, "on_each_pair's_order": {"agree": 0, "disagree": 0, "too_close_to_tell": 1}}, "HSE06-D3(BJ) against r²SCAN+rVV10": {"on_each_member's_sign": {"agree": 2, "disagree": 0}, "on_each_pair's_order": {"agree": 0, "disagree": 0, "too_close_to_tell": 1}, "mean_difference": -0.185, "mean_absolute_difference_as_percent_of_the_mean_size": 43.5, "mean_absolute_difference_in_changes_between_members_as_percent_of_their_mean_size": 33.3}, "rev-vdW-DF2 against r²SCAN+rVV10": {"on_each_member's_sign": {"agree": 2, "disagree": 0}, "on_each_pair's_order": {"agree": 0, "disagree": 0, "too_close_to_tell": 1}, "mean_difference": 0.045, "mean_absolute_difference_as_percent_of_the_mean_size": 10.6, "mean_absolute_difference_in_changes_between_members_as_percent_of_their_mean_size": 33.3}, "RPBE against r²SCAN+rVV10": {"on_each_member's_sign": {"agree": 0, "disagree": 2}, "on_each_pair's_order": {"agree": 0, "disagree": 0, "too_close_to_tell": 1}, "mean_difference": 0.7, "mean_absolute_difference_as_percent_of_the_mean_size": 164.7, "mean_absolute_difference_in_changes_between_members_as_percent_of_their_mean_size": 66.7}}}, {"quantity": "the reaction energy, in eV", "methods_and_checks": ["Plane-wave PAW DFT on slabs in the DFT code, with no zero-point terms. A learned potential proposed the structures, r²SCAN+rVV10 converged them, and any other method is a single point on those. This sort of step missed our check against measurements. Against 3 measured activation energies of hydrides' and HCl's sticking on Si(001) and Ge(001), with zero-point terms added and the lowest of our mechanisms for each, r²SCAN+rVV10 was off by 0.33 eV on average (98% of their mean size), and too low in each. On the same structures the error was 0.26 eV (77%) in HSE06-D3(BJ), 0.21 eV (62%) in rev-vdW-DF2, 0.19 eV (57%) in RPBE. An apparent activation energy of sticking is only a rough measure of the saddle's energy from the gas. RPBE has no dispersion term, so can put a state that dispersion binds, as it does a large adsorbed molecule, far too high. The methods' agreement is therefore also counted without it."], "members": [{"member": "at neighbouring atoms of two dimers in one row (bare Ge and bare Sn)", "note": "In RPBE another of its products lies lower.", "r²SCAN+rVV10": -1.16, "HSE06-D3(BJ)": -1.33, "rev-vdW-DF2": -0.9, "RPBE": -0.19}, {"member": "at the two atoms of one dimer (bare Ge and bare Sn)", "r²SCAN+rVV10": -1.4, "HSE06-D3(BJ)": -1.58, "rev-vdW-DF2": -1.07, "RPBE": -0.42}], "agreement": {"margin": 0.03, "all methods but RPBE": {"on_each_member's_sign": {"agree": 2, "disagree": 0}, "on_each_pair's_order": {"agree": 1, "disagree": 0}}, "all methods": {"on_each_member's_sign": {"agree": 2, "disagree": 0}, "on_each_pair's_order": {"agree": 1, "disagree": 0}}, "HSE06-D3(BJ) against r²SCAN+rVV10": {"on_each_member's_sign": {"agree": 2, "disagree": 0}, "on_each_pair's_order": {"agree": 1, "disagree": 0}, "mean_difference": -0.175, "mean_absolute_difference_as_percent_of_the_mean_size": 13.7, "mean_absolute_difference_in_changes_between_members_as_percent_of_their_mean_size": 4.2}, "rev-vdW-DF2 against r²SCAN+rVV10": {"on_each_member's_sign": {"agree": 2, "disagree": 0}, "on_each_pair's_order": {"agree": 1, "disagree": 0}, "mean_difference": 0.295, "mean_absolute_difference_as_percent_of_the_mean_size": 23.0, "mean_absolute_difference_in_changes_between_members_as_percent_of_their_mean_size": 29.2}, "RPBE against r²SCAN+rVV10": {"on_each_member's_sign": {"agree": 2, "disagree": 0}, "on_each_pair's_order": {"agree": 1, "disagree": 0}, "mean_difference": 0.975, "mean_absolute_difference_as_percent_of_the_mean_size": 76.2, "mean_absolute_difference_in_changes_between_members_as_percent_of_their_mean_size": 4.2}}}]}